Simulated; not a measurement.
{"formula": "NaAlTa(PO4)3", "space_group": "R3c", "property": "orbital make-up of the electronic states", "method": {"name": "r²SCAN, with Löwdin's projections of the states", "program": "our DFT code", "known_error": "In our tests on 61 crystals, our DFT code and VASP agreed within 0.05 eV on a centre and 1 point on a share nine times in ten, but another choice of orbitals often changes a share by 10 to 60% of itself, and typically moves a centre by 0.1 eV, or by 0.3 for an early metal's d and 0.7 for a metal's p."}, "notes": ["Our DFT code projects the states on free atoms' orbitals, made orthogonal by Löwdin's method, and our own script averages over energy, so counts and shares are approximate.", "A shell's centre is the mean energy of the middle 80% of its filled states, over all its element's atoms, and its marks are the means around their 10% and 90% points. Its count includes its share of the bonds, so a formally empty shell has one too.", "What a shell has below the lowest energy that is counted, as in the 2s bands of N, O and F, is left out, so its count can be short.", "Energies are from the valence-band top, and states are counted down to −12 eV. A shell may have gaps between its marks, so its centre is a mean and needn't be a level. Weight in a distant band can pull a mark far out, and the centre too.", "The shares of the highest filled and the lowest empty state are means over any states that are degenerate with them. Those within 0.3 eV can differ, since a flatter band nearby can outweigh that state.", "The rest of the states lies in shells that aren't named, such as most elements' outer s, or in no orbital, as between the atoms. Most metals' empty p shells aren't projected on, so their neighbours' counts and shares take in part of that weight.", "These states are calculated without spin–orbit coupling, which would split Ta 5d.", "The remaining notes are on the crystal's structure and ground state.", "In a wide-gap oxide of Ti, V, Nb, Ta, Mo or W, the gap in r²SCAN is typically 0 to 15% below the measured edge of absorption, by our tests."], "structure": {"cell": {"a": 8.501, "c": 21.796}, "sites": [["Na", "6a", 0, 0, -0.0003], ["Al", "6a", 0, 0, 0.1395], ["Ta", "6a", 0, 0, 0.3519], ["P", "18b", 0.0147, 0.2933, 0.2423], ["O", "18b", 0.0214, 0.1955, 0.9062], ["O", "18b", 0.0289, 0.1983, 0.1863], ["O", "18b", 0.1556, 0.471, 0.9678], ["O", "18b", 0.1788, 0.4788, 0.2501]], "relaxed_in": "r²SCAN", "starting_structure": "a calculated one from the Materials Project"}, "values": {"filled_shells": {"Al 3p": {"electrons_per_atom": 0.8, "centre_eV": -5.66, "lower_mark_eV": -8.2, "upper_mark_eV": -2.7}, "Ta 5d": {"electrons_per_atom": 2.4, "centre_eV": -5.12, "lower_mark_eV": -8.8, "upper_mark_eV": -2.1}, "P 3p": {"electrons_per_atom": 1.1, "centre_eV": -5.46, "lower_mark_eV": -7.3, "upper_mark_eV": -2.4}, "O 2p": {"electrons_per_atom": 5.0, "centre_eV": -3.19, "lower_mark_eV": -7.1, "upper_mark_eV": -0.7}}, "shares_within_0.3_eV_of_the_valence_band_top_percent": {"O 2p": 98, "the rest": 1}, "shares_within_0.3_eV_of_the_conduction_band_bottom_percent": {"Ta 5d": 71, "O 2p": 19, "P 3p": 4, "the rest": 7}, "shares_of_the_highest_filled_state_percent": {"O 2p": 99, "the rest": 1}, "shares_of_the_lowest_empty_state_percent": {"Ta 5d": 71, "O 2p": 18, "P 3p": 3, "the rest": 8}}, "ground_state": {"method": "r²SCAN", "program": "our DFT code", "energy_above_hull_meV_per_atom": 0, "magnetic_order": "none"}, "run_times": {"this_property": ["Our DFT code, r²SCAN single point with density of states (36 atoms, 4×4×4 k-mesh, 8×8×8 k-mesh for the density of states): 1.8 min on 16 vCPUs (Intel Xeon)."]}}